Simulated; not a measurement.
{"formula": "CrNi3Pt12", "space_group": "P4/mmm", "property": "relaxed structure and formation energy", "method": {"name": "r²SCAN", "program": "dft", "known_error": "On magnetic metals in our tests, it missed measured formation enthalpies by 0.08 eV per atom and volumes by 2% on average. Its competing phases and elements may have used any of our builds. Put on one zero, their energies agreed within 0.13 meV per atom in nine of ten, but about one magnetic run in fifty ended in another state."}, "notes": ["A learned potential took the relaxation's first steps, and DFT finished it. No distortion of lower symmetry was looked for, except any that an order of spins or orbitals brings, so the crystal may be unstable against one.", "The values with spin–orbit coupling rest on a further run, with no atom moved and the spins started along c. All the others leave it out.", "The hull is built from a list of measured and predicted phases of these elements, in the same method. Most of those were relaxed by a learned potential and then loosely by DFT, which in a few left the potential's cell as it was.", "In our tests the cohesive energies of 22 transition metals missed by 0.4 eV per atom on average, and a compound carries its elements' errors in proportion.", "The states at the Fermi level are averaged over about 0.1 eV.", "A label such as Ni1 counts that element's sites, in the structure's order.", "The formation energy is relative to antiferromagnetic bcc Cr, ferromagnetic fcc Ni and fcc Pt.", "Our list of phases has no other structure of this formula, so none was compared.", "r²SCAN puts the magnetic metals Cr, Fe and Co too low in energy beside many of their compounds, so one that has been made can seem unstable, most of all where that element is among its competing phases. In our tests, the formation energies of CoSb, Co₂P, Zr₂Co, HfCo₂, FeGe, FeSi and Cr₃Si lay about 0.1 to 0.2 eV per atom above measured ones, but those of Pt's alloys with Cr or Fe (CrPt₃, FePt, FePt₃ and Fe₃Pt) lay about as far below.", "r²SCAN can give a metal moments that are too large, or that the real one lacks, and can choose the wrong order."], "structure": {"cell": {"a": 3.865, "c": 15.441}, "sites": [["Cr", "1a", 0, 0, 0], ["Ni", "1b", 0, 0, 0.5], ["Ni", "2g", 0, 0, 0.252], ["Pt", "1c", 0.5, 0.5, 0], ["Pt", "1d", 0.5, 0.5, 0.5], ["Pt", "2h", 0.5, 0.5, 0.2515], ["Pt", "4i", 0, 0.5, 0.1269], ["Pt", "4i", 0, 0.5, 0.3758]], "relaxed_in": "r²SCAN", "before_relaxation": {"source": "a calculated one from the Alexandria database", "space_group": "P4/mmm", "cell": {"a": 3.887, "c": 15.604}, "sites": [["Cr", "1a", 0, 0, 0], ["Ni", "1b", 0, 0, 0.5], ["Ni", "2g", 0, 0, 0.2525], ["Pt", "1c", 0.5, 0.5, 0], ["Pt", "1d", 0.5, 0.5, 0.5], ["Pt", "2h", 0.5, 0.5, 0.2508], ["Pt", "4i", 0, 0.5, 0.1253], ["Pt", "4i", 0, 0.5, 0.3757]]}}, "values": {"formation_energy_eV_per_atom": -0.153, "energy_above_hull_meV_per_atom": 9, "cohesive_energy_eV_per_atom": 5.5, "band_gap_eV": 0.0, "states_at_fermi_level_per_eV_per_atom": 1.29, "unenhanced_sommerfeld_coefficient_mJ_per_K2_per_mol_of_atoms": 3.04, "density_g_per_cm3": 18.5, "volume_Å3_per_atom": 14.41, "magnetic_order": "antiferromagnetic", "kind_of_order_is_decided_in_this_method": true, "net_moment_μB_per_formula_unit": 0.0, "formation_energy_with_spin_orbit_eV_per_atom": -0.144, "band_gap_with_spin_orbit_eV": 0.0, "states_at_fermi_level_with_spin_orbit_per_eV_per_atom": 1.27, "dimensions_of_bonding": 3, "is_polar": false, "nearest_neighbours_Å": {"Ni–Pt": 2.72, "Pt–Pt": 2.72, "Cr–Pt": 2.73}, "neighbours": {"Cr": "12 Pt (4 at 2.73 and 8 at 2.75 Å) [cuboctahedron]", "Ni1 and Ni2": "12 Pt at 2.72 to 2.73 Å [cuboctahedron]", "Pt1": "4 Cr at 2.73 Å and 8 Pt at 2.75 Å [cuboctahedron]", "Pt2, Pt3 and Pt5": "8 Pt at 2.72 to 2.73 Å and 4 Ni at 2.72 to 2.73 Å [cuboctahedron]", "Pt4": "8 Pt (6 at 2.73 and 2 at 2.75 Å), 2 Ni at 2.73 Å and 2 Cr at 2.75 Å [cuboctahedron]"}, "shortest_distances_of_other_pairs_Å": {"Ni–Ni": 3.83, "Cr–Cr": 3.86, "Cr–Ni": 3.89}, "lowest_mixture_of_other_formulas": [{"formula": "NiPt2", "space_group": "I4/mmm", "share_of_atoms": 0.438, "formation_energy_eV_per_atom": -0.125, "structure_is_from": "Alexandria"}, {"formula": "CrPt5", "space_group": "Cmmm", "share_of_atoms": 0.375, "formation_energy_eV_per_atom": -0.239, "structure_is_from": "Alexandria"}, {"formula": "Ni2Pt7", "space_group": "P-31m", "share_of_atoms": 0.188, "formation_energy_eV_per_atom": -0.093, "structure_is_from": "Alexandria"}], "energy_above_that_mixture_meV_per_atom": 9}, "run_times": {"relaxation_and_ground_state": ["The learned potential PET-OMat, first guess at the structure, which DFT may not use (16 atoms): 12 s on 4 vCPUs (AMD EPYC).", "r²SCAN single point, 2 runs (16 atoms): 19 s (243 k-points, light settings) and 20 s (36 k-points, spin-polarised) on 4 vCPUs.", "r²SCAN single point, 10 runs (spin-polarised): from 10 s (16 atoms, 243 k-points, light settings) to 74 s (64 atoms, 50 k-points, light settings) on 16 vCPUs (AMD EPYC), summing to 6.2 min.", "r²SCAN relaxation, 2 runs (16 atoms, 196 k-points, spin-polarised, 5 steps): 2.1 to 11 min each on 16 vCPUs (AMD EPYC).", "r²SCAN single point, 5 runs (spin-polarised, light settings): from 24 s (16 atoms, 243 k-points) to 3.0 min (32 atoms, 128 k-points) on 16 vCPUs (AMD EPYC), summing to 7.0 min.", "r²SCAN single point, 2 runs (16 atoms, spin-polarised, light settings): 1.7 min (196 k-points) and 3.9 min (200 k-points) on 4 vCPUs (Intel Xeon).", "r²SCAN single point, 2 runs (16 atoms, 864 k-points, spin-polarised): 6.8 to 15 min each on 32 vCPUs (Intel Xeon).", "r²SCAN relaxation, 3 runs (spin-polarised): from 25 s (16 atoms, 196 k-points, 5 steps) to 60 s (16 atoms, 864 k-points, 4 steps) on 16 vCPUs (AMD EPYC), summing to 2.1 min.", "r²SCAN single point with band energies (32 atoms, 324 k-points, bands at 69 k-points, spin-polarised): 2.1 min on 16 vCPUs (AMD EPYC).", "r²SCAN single point with density of states (32 atoms, 50 k-points, 400-point k-mesh for the density of states, spin-polarised): 43 s on 16 vCPUs (AMD EPYC).", "r²SCAN+SOC single point with density of states (32 atoms, 50 k-points, 400-point k-mesh for the density of states): 3.0 min on 16 vCPUs (AMD EPYC).", "Together these used 21 vCPU-hours."]}}